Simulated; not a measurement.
{"material": "amorphous SiO₂/largely crystalline HfO₂ with an oxide layer of 75% Ti and 25% Ta", "family": "dipole layers between amorphous silica and largely crystalline hafnia", "design": {"dopant": "Ti", "codopant": "Ta", "share": 25}, "added_cations_1e14_per_cm2": {"Ta": 1.81, "Ti": 5.44}, "method": "Learned potentials made this structure. NEP89 quenched the two films, and PET-MAD relaxed them, and then, with every mass set to 25 u, melted the middle of the stack at 5000 K, held it at 3200 K for 4.5 ps, cooled it to 1400 K in 9 ps and then to 100 K, and relaxed it. r²SCAN at 500 eV (PAW, Γ point, dipole correction) then relaxed it for up to 12 steps, towards 0.12 eV/Å. Atoms tagged 0 stayed where the potentials put them, and those tagged 2 moved as one body. The undoped stacks' and crystalline oxides' values were calculated beforehand in the DFT code, with the same PAW files. A threshold shift is the vacuum step of a blank, which is the same stack with a layer of HfO₂, less this stack's.", "check_against_measurements": "This method missed its check: for six elements, differences between mean shifts were 0.32 V off, where 0.25 was allowed and predicting no change gives 0.44. That supports a large change's direction, and not its size. The other quantities are unchecked. Measured with Ti alone, in other stacks: about +0.25 V for 1 nm of its oxide (Maeng et al., Applied Physics Letters 96, 082905, 2010).", "limits": "There is no silicon channel, gate metal or fixed charge, and the layer was put at the interface by hand. The potentials have no explicit long-range electrostatics. PET-MAD's energies favour large dipoles more than r²SCAN's do, so it probably exaggerates differences between layers. The slab's free faces can set its gap. The melt's height is fixed by an assumed volume for each oxide, which the added thickness mostly repeats.", "note": "This is one small glass. Its step scatters from glass to glass by 0.6 to 1.2 V, depending on the layer, so only the mean of many is a prediction. A state's shares are as the DFT code divides it among the atoms, and another division would give other shares.", "zero_of_the_shifts": "The blank only adds HfO₂ to HfO₂, which should shift nothing, yet its vacuum step lies 0.26 ± 0.05 V from that of the stack with no layer, for an unknown cause. So the zero of these shifts is unsure by about that much, and those from the blank were mostly more negative than the measured ones.", "threshold_shift_of_all_cells_V": {"mean": -0.002, "standard_error": 0.066, "cells": 128, "mean_from_the_stack_with_no_layer": 0.263}, "r2SCAN": {"vacuum_step_hafnia_less_silica_eV": -1.196, "slab_gap_eV": 2.88, "highest_filled_state_shares": {"O": 0.94, "Si": 0.0, "Hf": 0.05, "Ti": 0.0, "Ta": 0.0}, "lowest_empty_state_shares": {"O": 0.24, "Si": 0.0, "Hf": 0.03, "Ti": 0.69, "Ta": 0.04}, "threshold_shift_V": 0.23, "largest_force_left_eV_per_angstrom": 0.113, "dopants": {"Ta": {"effective_coordination_number": 6.24, "oxygen_bond_angstrom": 1.999, "share_of_its_oxygens_on_Si": 0.08, "share_of_its_oxygens_on_Hf": 0.69}, "Ti": {"effective_coordination_number": 4.45, "oxygen_bond_angstrom": 1.871, "share_of_its_oxygens_on_Si": 0.25, "share_of_its_oxygens_on_Hf": 0.62}}, "Si_O_Si_bridges": 42, "oxygens_on_one_Si": 12, "O_O_bonds": 0}, "HSE06_on_that_structure": {"vacuum_step_hafnia_less_silica_eV": -1.248, "slab_gap_eV": 4.091}, "structure_from_the_learned_potentials": {"cell_angstrom": [10.5, 10.5, 29.0], "elements": "O Si Si Si O O O Si O O O O O O O Si O O Si Si O O Si O O Si O O Si O Si O Si O Si O O O Si O O O O O Si Si O O O Si O O O O Si O O Si O O O O O Si O Si O Si Si Si O O O O Hf O O O Hf Hf O Hf O Hf Hf O O Hf O O O O Hf O O O O Hf Hf O O O Hf O O Hf O O O O Hf O Hf Hf O O Hf Hf Hf O O O O O O O O O Hf O O Hf Hf Hf Hf O O O O Hf O O O O O O Ti O O O O O O Ti O O O Ti O Ti O Ti Ta O O O Ta Ti O", "tags": "0001010110010101001110110111000101111000000100001001010101111010110001011212121111122222121211121222222211212221121212112122121111212212112221111111111111111111111111111", "positions_angstrom": [[7.743, 0.365, 5.517], [9.655, 6.299, 8.136], [7.18, 1.645, 6.392], [6.685, 9.68, 11.442], [1.966, 5.513, 5.719], [2.901, 4.039, 9.673], [10.245, 7.582, 7.351], [1.682, 9.017, 10.159], [2.472, 3.868, 12.434], [6.762, 8.245, 5.322], [7.498, 1.3, 7.97], [2.709, 9.194, 11.419], [8.402, 5.485, 7.485], [8.086, 1.868, 12.966], [0.429, 5.288, 8.057], [1.349, 3.718, 13.609], [3.124, 0.401, 6.743], [3.268, 7.054, 7.481], [2.371, 9.329, 13.009], [4.463, 7.228, 13.814], [5.556, 8.58, 11.027], [9.973, 4.476, 5.766], [5.343, 6.981, 10.988], [4.502, 6.122, 15.034], [5.882, 6.712, 7.31], [0.126, 6.403, 10.845], [7.807, 8.944, 12.319], [7.343, 10.162, 10.045], [1.796, 0.036, 7.613], [5.55, 1.588, 6.193], [4.544, 6.226, 8.068], [1.558, 2.196, 10.798], [3.195, 3.532, 8.16], [9.413, 6.523, 9.728], [1.914, 3.774, 10.901], [10.479, 3.002, 13.044], [10.305, 6.747, 12.381], [1.057, 1.199, 8.508], [6.973, 10.341, 8.519], [4.412, 6.795, 5.183], [4.245, 4.676, 7.686], [9.366, 8.758, 5.331], [4.045, 2.17, 8.268], [6.723, 6.12, 11.086], [7.913, 9.271, 5.912], [8.308, 4.665, 6.088], [7.144, 5.593, 5.284], [2.264, 9.379, 8.659], [4.565, 6.509, 12.352], [2.872, 6.86, 5.904], [5.365, 10.351, 8.161], [4.594, 6.54, 9.646], [7.734, 9.245, 7.56], [0.52, 10.141, 10.474], [6.051, 6.814, 5.698], [1.144, 5.138, 14.32], [7.751, 3.126, 6.062], [9.218, 2.67, 12.079], [9.603, 1.847, 10.704], [6.021, 0.501, 12.148], [1.204, 7.485, 10.234], [1.903, 3.441, 7.148], [8.541, 4.122, 11.766], [0.908, 4.65, 6.625], [0.729, 4.874, 10.803], [6.44, 1.856, 12.946], [0.64, 10.018, 6.642], [0.274, 8.526, 6.151], [4.538, 0.976, 7.311], [0.505, 1.216, 10.075], [1.712, 7.989, 5.513], [6.009, 3.32, 12.337], [0.623, 5.801, 18.222], [2.187, 5.775, 21.996], [9.836, 1.98, 19.809], [10.16, 2.28, 21.789], [5.931, 8.925, 18.059], [2.188, 9.275, 21.998], [1.997, 0.368, 18.46], [4.614, 5.746, 19.635], [3.096, 9.208, 18.2], [9.84, 5.668, 19.679], [7.911, 9.454, 15.215], [3.653, 9.274, 23.396], [6.318, 0.531, 22.294], [7.433, 2.282, 21.997], [4.905, 5.78, 21.812], [6.318, 7.529, 22.294], [4.614, 10.092, 15.796], [4.948, 0.528, 23.769], [3.099, 5.889, 18.124], [7.764, 4.031, 23.813], [9.725, 9.184, 19.709], [4.465, 2.328, 16.718], [0.85, 4.045, 20.107], [7.43, 9.28, 21.999], [0.862, 0.475, 20.214], [3.653, 2.274, 23.396], [8.91, 2.279, 23.377], [10.202, 7.529, 23.744], [7.762, 0.532, 23.812], [10.159, 5.778, 21.789], [3.652, 5.774, 23.394], [4.905, 9.28, 21.813], [0.752, 7.568, 20.069], [1.902, 7.538, 18.303], [2.505, 7.524, 23.812], [5.98, 0.515, 20.203], [2.505, 4.024, 23.812], [4.949, 7.526, 23.769], [1.074, 0.524, 22.277], [8.353, 5.766, 18.046], [7.703, 7.903, 13.965], [1.073, 4.024, 22.274], [1.788, 2.578, 14.719], [2.505, 0.524, 23.817], [3.584, 1.144, 15.155], [8.91, 5.778, 23.376], [0.791, 7.115, 14.195], [9.35, 3.183, 16.609], [10.204, 4.026, 23.745], [6.72, 2.728, 18.186], [10.201, 0.529, 23.744], [4.949, 4.028, 23.77], [6.001, 4.142, 20.246], [4.906, 2.281, 21.813], [1.706, 3.464, 17.142], [0.338, 1.664, 18.12], [4.655, 9.355, 19.63], [8.643, 7.409, 19.9], [2.188, 2.273, 21.998], [9.854, 9.081, 16.248], [1.073, 7.525, 22.274], [8.909, 9.278, 23.377], [5.175, 2.342, 19.663], [7.432, 5.78, 21.997], [3.595, 7.542, 19.902], [9.474, 7.512, 14.908], [7.763, 7.529, 23.811], [6.318, 4.03, 22.295], [10.158, 9.279, 21.789], [2.13, 0.863, 16.513], [8.737, 0.408, 19.78], [8.905, 3.757, 19.397], [5.782, 5.984, 17.925], [1.084, 7.831, 16.232], [2.008, 4.401, 18.558], [3.039, 0.173, 13.544], [6.831, 4.139, 16.111], [0.494, 9.37, 18.133], [6.922, 7.376, 16.255], [5.666, 1.852, 14.413], [0.866, 9.063, 13.482], [7.015, 4.862, 12.344], [6.848, 0.676, 16.702], [2.973, 7.921, 13.788], [7.076, 5.853, 13.955], [8.06, 3.929, 17.695], [6.125, 7.442, 20.07], [6.05, 5.825, 15.934], [5.66, 8.279, 14.072], [6.258, 9.551, 16.234], [7.22, 7.39, 18.438], [10.172, 0.519, 15.763], [8.594, 8.709, 17.826], [3.672, 0.843, 19.419], [0.462, 2.149, 16.233], [6.141, 2.29, 16.305], [3.622, 3.822, 19.443]]}, "structure_after_r2SCAN": {"cell_angstrom": [10.5, 10.5, 29.0], "elements": "O Si Si Si O O O Si O O O O O O O Si O O Si Si O O Si O O Si O O Si O Si O Si O Si O O O Si O O O O O Si Si O O O Si O O O O Si O O Si O O O O O Si O Si O Si Si Si O O O O Hf O O O Hf Hf O Hf O Hf Hf O O Hf O O O O Hf O O O O Hf Hf O O O Hf O O Hf O O O O Hf O Hf Hf O O Hf Hf Hf O O O O O O O O O Hf O O Hf Hf Hf Hf O O O O Hf O O O O O O Ti O O O O O O Ti O O O Ti O Ti O Ti Ta O O O Ta Ti O", "tags": "0001010110010101001110110111000101111000000100001001010101111010110001011212121111122222121211121222222211212221121212112122121111212212112221111111111111111111111111111", "positions_angstrom": [[7.743, 0.365, 5.517], [9.655, 6.299, 8.136], [7.18, 1.645, 6.392], [6.926, 9.524, 11.436], [1.966, 5.513, 5.719], [2.885, 4.137, 9.618], [10.245, 7.582, 7.351], [1.791, 8.997, 10.183], [2.641, 3.86, 12.315], [6.762, 8.245, 5.322], [7.498, 1.3, 7.97], [2.989, 9.043, 11.285], [8.402, 5.485, 7.485], [8.267, 1.775, 13.038], [0.429, 5.288, 8.057], [1.609, 3.518, 13.521], [3.124, 0.401, 6.743], [3.268, 7.054, 7.481], [2.742, 9.1, 12.893], [4.944, 7.049, 13.727], [5.801, 8.406, 11.047], [9.973, 4.476, 5.766], [5.59, 6.82, 10.888], [4.909, 5.942, 14.936], [5.882, 6.712, 7.31], [0.052, 6.441, 10.878], [8.161, 8.789, 12.117], [7.386, 10.168, 10.027], [1.796, 0.036, 7.613], [5.55, 1.588, 6.193], [4.544, 6.226, 8.068], [1.595, 2.278, 10.726], [3.195, 3.532, 8.16], [9.404, 6.538, 9.714], [1.937, 3.85, 10.853], [10.675, 2.866, 13.032], [10.051, 6.711, 12.4], [1.057, 1.199, 8.508], [6.973, 10.341, 8.519], [4.412, 6.795, 5.183], [4.245, 4.676, 7.686], [9.366, 8.758, 5.331], [4.045, 2.17, 8.268], [6.926, 5.903, 10.801], [7.913, 9.271, 5.912], [8.308, 4.665, 6.088], [7.144, 5.593, 5.284], [2.264, 9.379, 8.659], [4.991, 6.235, 12.305], [2.872, 6.86, 5.904], [5.365, 10.351, 8.161], [4.63, 6.521, 9.645], [7.734, 9.245, 7.56], [0.746, 10.18, 10.603], [6.051, 6.814, 5.698], [1.4, 4.895, 14.303], [7.751, 3.126, 6.062], [9.372, 2.552, 12.111], [9.675, 1.73, 10.727], [6.261, 0.275, 12.262], [1.16, 7.526, 10.356], [1.903, 3.441, 7.148], [8.704, 3.979, 11.707], [0.908, 4.65, 6.625], [0.761, 4.959, 10.889], [6.632, 1.706, 12.928], [0.64, 10.018, 6.642], [0.274, 8.526, 6.151], [4.538, 0.976, 7.311], [0.593, 1.203, 10.09], [1.712, 7.989, 5.513], [6.171, 3.091, 12.195], [1.084, 5.523, 17.929], [2.577, 5.45, 21.696], [10.143, 1.665, 19.531], [10.55, 1.954, 21.489], [6.348, 8.619, 17.722], [2.578, 8.95, 21.699], [2.386, 0.082, 18.247], [5.038, 5.402, 19.354], [3.522, 8.952, 17.939], [10.288, 5.403, 19.384], [8.448, 9.065, 14.898], [4.044, 8.949, 23.096], [6.708, 0.206, 21.994], [7.823, 1.957, 21.697], [5.295, 5.455, 21.512], [6.708, 7.204, 21.995], [5.058, 9.762, 15.515], [5.338, 0.203, 23.469], [3.559, 5.563, 17.84], [8.154, 3.706, 23.513], [10.133, 8.906, 19.438], [5.01, 1.756, 16.995], [1.268, 3.766, 19.819], [7.82, 8.955, 21.7], [1.173, 0.148, 19.933], [4.043, 1.948, 23.096], [9.3, 1.954, 23.077], [10.593, 7.204, 23.444], [8.152, 0.207, 23.512], [10.549, 5.453, 21.489], [4.042, 5.449, 23.094], [5.295, 8.954, 21.513], [1.164, 7.25, 19.8], [2.407, 7.232, 18.11], [2.895, 7.198, 23.513], [6.375, 0.193, 19.866], [2.896, 3.699, 23.512], [5.339, 7.2, 23.47], [1.464, 0.199, 21.977], [8.815, 5.513, 17.753], [8.381, 7.502, 13.603], [1.464, 3.699, 21.974], [2.167, 2.334, 14.495], [2.895, 0.198, 23.517], [4.018, 0.834, 15.038], [9.3, 5.453, 23.077], [1.255, 6.866, 14.232], [9.834, 2.997, 16.291], [10.594, 3.701, 23.445], [7.36, 2.329, 17.973], [10.591, 0.204, 23.445], [5.339, 3.702, 23.471], [6.394, 3.787, 19.915], [5.296, 1.956, 21.514], [2.201, 3.097, 16.913], [0.691, 1.374, 17.873], [5.076, 9.059, 19.335], [9.052, 7.121, 19.636], [2.578, 1.948, 21.699], [10.259, 8.844, 16.047], [1.463, 7.2, 21.975], [9.299, 8.953, 23.077], [5.54, 1.99, 19.296], [7.822, 5.454, 21.698], [3.99, 7.223, 19.602], [9.939, 7.142, 14.918], [8.153, 7.204, 23.511], [6.708, 3.705, 21.995], [10.549, 8.954, 21.489], [2.525, 0.574, 16.309], [9.081, 0.083, 19.502], [9.348, 3.514, 19.123], [6.238, 5.679, 17.684], [1.636, 7.589, 16.026], [2.43, 4.098, 18.3], [3.33, -0.026, 13.442], [7.214, 3.817, 15.939], [0.922, 9.077, 17.878], [7.411, 7.06, 16.041], [5.849, 1.768, 14.384], [1.248, 8.718, 13.337], [7.124, 4.674, 12.143], [7.37, 0.298, 16.27], [3.479, 7.776, 13.651], [7.415, 5.584, 13.748], [8.555, 3.69, 17.407], [6.518, 7.167, 19.788], [6.504, 5.537, 15.718], [6.227, 8.015, 13.94], [6.725, 9.134, 15.833], [7.644, 7.116, 18.178], [10.572, 0.26, 15.495], [9.002, 8.466, 17.586], [3.997, 0.495, 19.324], [0.868, 1.866, 15.998], [6.615, 1.909, 16.281], [4.01, 3.527, 19.211]]}, "run_times": ["melt and quench of 2 cells with the learned potential PET-MAD, 64 runs (169 atoms): 2,321 to 8,262 s each on 4 vCPUs (AMD EPYC, Intel Xeon).", "r²SCAN relaxation, 128 runs (169 atoms): 108 to 1,834 s each on 16 vCPUs (AMD EPYC, Intel Xeon).", "HSE06 single point, 4 runs (169 atoms): 456 to 996 s each on 16 vCPUs (AMD EPYC, Intel Xeon)."]}